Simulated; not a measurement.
{"formula": "CrNi2Ir2", "space_group": "Immm", "property": "a calculation that gave no result", "of": {"calculation": "the spins' linear response", "settings": {"transition": "Néel", "functional": "r2SCAN"}}, "method": {"name": "the spins' linear response, for the crystal as relaxed in r²SCAN", "program": "dft"}, "notes": ["The remaining notes are on the crystal's structure and ground state.", "r²SCAN puts the magnetic metals Cr, Fe and Co too low in energy beside many of their compounds, so one that has been made can seem unstable, most of all where that element is among its competing phases.", "r²SCAN can give a metal moments that are too large, or that the real one lacks, and can choose the wrong order."], "structure": {"cell": {"a": 2.652, "b": 3.603, "c": 13.059}, "sites": [["Cr", "2a", 0, 0, 0], ["Ni", "4i", 0, 0, 0.2042], ["Ir", "4i", 0, 0, 0.3972]], "relaxed_in": "r²SCAN", "starting_structure": "a calculated one from the Alexandria database"}, "ground_state": {"method": "r²SCAN", "program": "dft", "energy_above_hull_meV_per_atom": 91, "magnetic_order": "antiferromagnetic"}, "notes_on_the_results": {"notes": ["The calculation in r²SCAN gave no ordering temperature. The response couldn't be completed, as happens where a moment dies on the finer mesh or the state is unstable, so there are no values."]}, "run_times": {"this_calculation": ["r²SCAN single point (10 atoms, 135 k-points, spin-polarised, light settings): 6 s on 4 vCPUs (AMD EPYC).", "r²SCAN single point with exchange couplings, stopped by an error (10 atoms, 756 k-points, spin-polarised): 4.8 min on 16 vCPUs (AMD EPYC).", "Together these used 77 vCPU-minutes."]}}